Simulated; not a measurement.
{"material": "amorphous Ti₄₈Lu₄₀Zr₁₂ oxide", "family": "amorphous high-κ oxides", "design": {"base": "Ti", "second": "Lu", "second_percent": 40, "third": "Zr", "third_percent": 12, "fourth": null, "fourth_percent": 0, "nitrogen": 0}, "nominal_atomic_percent": {"Lu": 14.29, "O": 64.29, "Ti": 17.14, "Zr": 4.29}, "method": "One cell of this glass, which learned potentials quenched from the melt and DFT then relaxed. One cell's values scatter about the glass's. Springs kept the hot anions from pairing. So fast a quench leaves more disorder than a real glass has, and the composition may really crystallise or unmix. VASP then calculated the cells in r²SCAN+rVV10 at one k-point, without spin. A cell counts as relaxed if no force is over 0.15 eV/Å. A learned potential proposes how the ions follow a strain or a field, and directions in which it slides are pinned. That can leave one cell's modulus a fifth too high. The moduli are Voigt's averages, an upper bound. Neighbours are counted within 1.32 times the cation's usual distance to its three nearest anions, and their means are over the cations. The mean bond length averages each kind of bond's median. The formation energy is from the elements' crystals and molecules, whose runs had their own cutoff and k-meshes, with no correction. The electrons' responses are plain r²SCAN's. The spectrum is of independent electrons on a finer mesh, with the empty bands raised by HSE06's shift. Tauc's line is fitted where α is 30,000 to 200,000 per cm, and no gap is given where it ends well below the cells' lowest transitions. The index is at 633 nm, from ε∞ in a finite field, with that spectrum's dispersion.", "check_against_measurements": {"summary": "Against measurements on dense films and bulk glasses of oxides and oxynitrides, this method's mean error, and its root-mean-square error in a change, were: density 1% low and 5% (45 cases); Young's modulus 18% low and 21% (29 cases); index 1% high and 3% (34 cases); dielectric constant κ 3% low and 37% (76 cases); Tauc gap 13% low and 23% (31 cases, and 1 with no value). Over amorphous materials of all sorts, they were 1% high and 2% for 50 bond lengths, and 1% high and 13% for 53 coordination numbers. No formation energy or thermal conductivity was compared.", "properties": {"density": {"bar": "met", "least_change_taken_as_resolved": "12%"}, "Young's modulus": {"bar": "missed, with an error in a change of 21% (23% among films), against a bar of 11% and 64% for predicting no change", "least_change_taken_as_resolved": "26%"}, "refractive index": {"bar": "missed, with an error in a change of 4.1% among films, against a bar of 3.5% and 19% for predicting no change", "least_change_taken_as_resolved": "7%"}, "dielectric constant κ": {"bar": "missed, with an error in a change of 37% (45% among films), against a bar of 15% and 90% for predicting no change", "least_change_taken_as_resolved": "57%"}, "Tauc gap": {"bar": "missed, with an error in a change of 23%, against a bar of 9% and 39% for predicting no change", "least_change_taken_as_resolved": "26%"}, "mean bond length": {"bar": "missed, with an error in a change of 2.7% among films, against a bar of 2% and 22% for predicting no change", "least_change_taken_as_resolved": "4%"}, "mean coordination number": {"bar": "missed, with an error in a change of 13% (15% among films), against a bar of 10% and 69% for predicting no change", "least_change_taken_as_resolved": "17%"}}}, "atoms_in_the_cell": {"Lu": 14, "O": 63, "Ti": 17, "Zr": 4}, "density_g_per_cm3": 6.333, "youngs_modulus_gpa": 107.755, "mean_coordination": 6.057, "mean_bond_length_angstrom": 2.108, "formation_energy_ev_per_atom": -3.558, "static_dielectric_constant": 20.782, "refractive_index": 2.181, "tauc_gap_ev": 4.431, "bulk_modulus_gpa": 108.552, "shear_modulus_gpa": 40.371, "electronic_dielectric_constant": 4.552, "hse06_gap_between_levels_at_gamma_ev": 4.389, "failures": [], "structure_from_the_learned_potential": {"cubic_cell_side_angstrom": 10.708, "positions_angstrom": {"Lu": [[6.898, 6.621, 5.903], [4.875, 7.087, 9.167], [10.626, 0.479, 7.805], [5.097, 3.111, 0.355], [4.482, 8.108, 3.655], [0.935, 8.278, 3.47], [6.798, 9.771, 0.119], [7.454, 0.514, 5.412], [9.019, 3.435, 6.007], [6.405, 6.373, 1.503], [9.907, 0.691, 3.268], [9.924, 6.401, 1.058], [5.348, 3.688, 3.733], [2.494, 1.02, 2.835]], "O": [[10.024, 3.58, 0.144], [8.71, 10.547, 7.063], [3.864, 10.137, 9.63], [8.764, 4.293, 8.251], [3.687, 5.704, 7.996], [10.583, 7.389, 9.409], [6.79, 9.973, 2.387], [2.307, 2.323, 4.773], [0.341, 8.265, 1.191], [1.024, 10.412, 3.632], [6.189, 8.717, 8.916], [3.795, 8.3, 7.527], [2.944, 7.578, 10.156], [0.507, 10.359, 9.808], [8.723, 9.831, 4.107], [6.599, 4.183, 2.069], [0.861, 2.012, 9.729], [7.964, 7.982, 1.079], [0.798, 1.877, 1.676], [2.442, 10.473, 0.905], [2.822, 7.848, 2.144], [8.163, 5.526, 0.151], [4.383, 0.575, 6.169], [1.138, 4.403, 9.095], [9.455, 10.346, 1.178], [6.386, 5.89, 7.93], [7.323, 3.18, 10.383], [5.695, 5.511, 10.402], [5.169, 8.297, 0.783], [10.531, 7.225, 5.239], [1.185, 5.643, 0.63], [2.284, 3.936, 2.576], [5.775, 4.512, 5.705], [6.424, 9.442, 6.451], [8.721, 2.052, 1.836], [9.345, 4.836, 2.48], [6.742, 7.488, 3.595], [9.545, 7.36, 3.022], [10.644, 2.598, 7.223], [1.407, 6.736, 7.278], [4.371, 2.302, 2.371], [4.209, 10.278, 3.03], [2.966, 5.158, 5.332], [3.202, 2.168, 10.467], [8.41, 5.351, 5.068], [9.148, 1.744, 4.845], [8.598, 9.458, 9.528], [5.907, 1.01, 0.73], [0.373, 9.307, 6.939], [1.239, 5.986, 3.323], [0.071, 4.311, 4.977], [3.661, 3.063, 7.182], [5.808, 3.466, 8.657], [2.218, 0.67, 7.832], [7.38, 2.234, 6.83], [2.632, 8.056, 4.869], [8.539, 7.66, 7.15], [4.87, 7.07, 5.512], [3.383, 4.662, 0.507], [9.077, 1.652, 9.154], [6.308, 1.723, 3.96], [6.353, 0.517, 8.738], [4.487, 5.926, 2.708]], "Ti": [[1.796, 4.248, 4.383], [2.448, 0.611, 9.882], [10.511, 7.71, 7.001], [5.599, 0.735, 2.537], [8.35, 3.735, 1.342], [2.972, 1.64, 6.432], [10.305, 3.4, 8.817], [7.195, 4.885, 9.388], [7.234, 2.042, 8.594], [8.02, 8.629, 2.898], [3.394, 8.876, 0.673], [3.168, 6.999, 6.221], [2.742, 5.741, 1.971], [4.875, 4.421, 7.298], [9.91, 5.808, 4.133], [10.181, 9.069, 10.558], [7.785, 9.197, 7.826]], "Zr": [[1.621, 6.337, 9.247], [4.797, 9.991, 7.707], [10.014, 1.372, 0.295], [1.61, 3.506, 0.427]]}}, "structure_relaxed_by_dft": {"cubic_cell_side_angstrom": 10.672, "positions_angstrom": {"Lu": [[6.877, 6.648, 5.889], [4.864, 7.073, 9.183], [10.613, 0.488, 7.752], [5.088, 3.135, 0.348], [4.474, 8.078, 3.637], [0.926, 8.283, 3.455], [6.821, 9.741, 0.148], [7.373, 0.491, 5.393], [8.95, 3.437, 5.986], [6.38, 6.338, 1.522], [9.842, 0.69, 3.23], [9.871, 6.4, 1.035], [5.259, 3.705, 3.73], [2.475, 1.063, 2.799]], "O": [[9.99, 3.57, 0.127], [8.681, 10.507, 7.023], [3.867, 10.104, 9.618], [8.728, 4.288, 8.209], [3.647, 5.687, 8.02], [10.566, 7.357, 9.39], [6.738, 9.92, 2.447], [2.385, 2.334, 4.743], [0.349, 8.289, 1.199], [1.019, 10.416, 3.63], [6.176, 8.702, 8.898], [3.759, 8.274, 7.518], [2.92, 7.593, 10.134], [0.538, 10.325, 9.755], [8.713, 9.765, 4.12], [6.573, 4.155, 2.076], [0.846, 1.991, 9.653], [7.934, 7.938, 1.099], [0.763, 1.846, 1.643], [2.427, 10.456, 0.9], [2.804, 7.81, 2.141], [8.121, 5.506, 0.145], [4.495, 0.606, 6.158], [1.153, 4.368, 9.071], [9.338, 10.306, 1.13], [6.346, 5.891, 7.915], [7.308, 3.171, 10.343], [5.663, 5.46, 10.383], [5.159, 8.24, 0.793], [10.51, 7.214, 5.218], [1.178, 5.643, 0.632], [2.237, 3.886, 2.549], [5.782, 4.508, 5.696], [6.399, 9.319, 6.418], [8.678, 2.043, 1.819], [9.33, 4.818, 2.469], [6.717, 7.433, 3.613], [9.518, 7.333, 3.012], [10.614, 2.602, 7.166], [1.39, 6.671, 7.255], [4.335, 2.303, 2.341], [4.158, 10.246, 2.997], [2.965, 5.135, 5.334], [3.183, 2.17, 10.427], [8.391, 5.36, 5.056], [9.067, 1.742, 4.809], [8.595, 9.407, 9.48], [5.904, 1.015, 0.738], [0.436, 9.258, 6.951], [1.25, 5.957, 3.323], [0.074, 4.283, 4.964], [3.66, 3.065, 7.16], [5.793, 3.468, 8.62], [2.284, 0.661, 7.785], [7.317, 2.217, 6.798], [2.619, 8.052, 4.851], [8.534, 7.612, 7.144], [4.832, 7.036, 5.514], [3.362, 4.661, 0.503], [9.046, 1.648, 9.083], [6.259, 1.738, 3.939], [6.332, 0.506, 8.723], [4.462, 5.879, 2.724]], "Ti": [[1.792, 4.229, 4.375], [2.44, 0.612, 9.842], [10.492, 7.672, 6.981], [5.56, 0.745, 2.527], [8.32, 3.727, 1.334], [3.038, 1.628, 6.39], [10.289, 3.395, 8.765], [7.172, 4.866, 9.339], [7.204, 2.03, 8.563], [7.992, 8.584, 2.918], [3.385, 8.865, 0.695], [3.139, 6.99, 6.204], [2.708, 5.719, 1.971], [4.859, 4.439, 7.275], [9.89, 5.786, 4.117], [10.184, 9.025, 10.48], [7.776, 9.149, 7.794]], "Zr": [[1.668, 6.291, 9.216], [4.78, 9.954, 7.708], [9.95, 1.359, 0.264], [1.587, 3.492, 0.422]]}}, "run_times": ["melt and quench on the learned potential PET-MAD-S 1.6 (with VASP's single points, to correct its pressure), 6 runs (98 to 101 atoms): 5,930 to 9,531 s each on 4 vCPUs (AMD EPYC).", "r²SCAN+rVV10 relaxation in VASP, 6 runs (98 to 101 atoms): 1,806 to 9,459 s each on 16 vCPUs (AMD EPYC, Intel Xeon).", "r²SCAN response to a field in VASP, 4 runs (98 to 101 atoms): 1,794 to 3,997 s each on 16 vCPUs (AMD EPYC, Intel Xeon).", "r²SCAN+rVV10 force constants in VASP, 4 runs (98 to 101 atoms): 1,477 to 1,729 s each on 16 vCPUs (AMD EPYC, Intel Xeon).", "r²SCAN+rVV10 elastic constants in VASP, 6 runs (98 to 101 atoms): 2,564 to 4,748 s each on 16 vCPUs (AMD EPYC, Intel Xeon).", "HSE06 levels in VASP, 4 runs (98 to 101 atoms): 477 to 887 s each on 16 vCPUs (AMD EPYC, Intel Xeon).", "r²SCAN optical spectrum in VASP, 4 runs (98 to 101 atoms): 868 to 1,124 s each on 16 vCPUs (AMD EPYC, Intel Xeon)."]}